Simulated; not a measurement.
{"formula": "Y2Mg3Zn2", "space_group": "C2/m", "property": "Bader charges", "method": {"name": "r²SCAN, with Bader's analysis of the density", "program": "our DFT code", "known_error": "In our tests on over 100 crystals, our DFT code's and VASP's mean charges of an element differed by 0.01 e in the median, and by about 0.3 e at most, in perchlorates, where our DFT code's match a calculation with all the electrons."}, "notes": ["A Bader charge is not an oxidation state: in a salt it's usually smaller, and in an alloy it also counts how the atoms share the space.", "Our own script averages the atoms' charges, and gives any maximum of the density on a bond between two like atoms of a non-metal or metalloid to those atoms.", "Electrons between the atoms, as in an electride, count as an atom's unless the density has a maximum there."], "structure": {"cell": {"a": 10.522, "b": 4.404, "c": 7.069, "beta": 99.7}, "sites": [["Y", "4i", 0.3722, 0, 0.643], ["Mg", "2a", 0, 0, 0], ["Mg", "4i", 0.3156, 0, 0.1382], ["Zn", "4i", 0.0862, 0, 0.648]], "relaxed_in": "r²SCAN", "starting_structure": "a calculated one from the Alexandria database"}, "values": {"mean_charges_e": {"Y": 1.44, "Mg": 0.65, "Zn": -2.41}, "mean_basin_volumes_Å3": {"Y": 19.5, "Mg": 16.4, "Zn": 36.6}}, "ground_state": {"method": "r²SCAN", "program": "our DFT code", "energy_above_hull_meV_per_atom": 57, "magnetic_order": "none"}, "run_times": {"this_property": ["Our DFT code, r²SCAN single point with Bader charges (7 atoms, 576 k-points): 12 s on 16 vCPUs (AMD EPYC)."]}}